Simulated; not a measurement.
{"formula": "SrMg3Si2", "space_group": "C2/m", "property": "lattice thermal conductivity", "of": {"temperature_K": 600}, "method": {"name": "the phonons' Boltzmann equation with three-phonon, four-phonon and isotope scattering but none by electrons, and wave-like tunnelling between branches, on forces from r²SCAN", "program": "The DFT code, phono3py 4.13 and FourPhonon 1.3, with our own scripts for the force constants", "known_error": "In our test on six metals, against the lattice's part in published calculations that have the electrons' scattering, three came within 15% and three were about 2 to 4 times too high, and four carbides and nitrides that we checked for their high values were 4 to 9 times too high."}, "notes": ["The crystal is taken as perfectly ordered, and any mixing of its elements on one kind of site, as in a solid solution, would usually lower the conductivity, and greatly if their masses differ widely.", "The conductivity is a mean over directions, for the perfect lattice as it is at 0 K, whether or not that survives to this temperature.", "The force constants were fitted to the forces in 78 randomly displaced supercells, without the long-range forces of Born charges, which need a gap.", "In r²SCAN the crystal has no gap, or one of under 0.1 eV. Heat that electrons carry, which is most of a good metal's, is left out, and so is their scattering of phonons. In our test, InAs, InSb and black phosphorus, whose calculated gaps are under 0.1 eV, came within 13% of their measured conductivities. Cu, TiC and θ-TaN came within 15% of the lattice's part in published calculations that have that scattering, but W was 4 times as high. Al was about 2 to 3.5 times as high as published even without it. TiN, HfN, TaC and NbC, which were checked for their high values, were 4 to 9 times as high as published lattice parts.", "The strongest bonds set the cubic forces' share, which says little of a loosely held atom.", "The carriers' medians are weighted by the heat that each mode carries, and that of the free path needn't be the product of the other two. These medians follow whichever modes still carry the heat, so more scattering can raise them.", "Branches are counted from the lowest at each wavevector.", "The phonons' mesh has 390 wavevectors, and a listed mode's share of the heat is that of all its equivalent wavevectors together. The modes nearest Γ also stand for the longer waves that the mesh misses, so their shares, and those of the lowest frequencies, depend on the mesh.", "Tunnelling between branches is in the conductivity, and is left out of the shares of the heat and of the medians.", "An element's sites are numbered in the order in which the structure lists them.", "The heat capacity and the diffusivity too are the vibrations' alone.", "The supercells' electrons are smeared by 0.2 eV, which weakens any anomaly that comes from the Fermi surface.", "Wavevectors q are in the reciprocal axes of the conventional cell."], "caution": "Some of these results are doubtful; see the notes after them.", "structure": {"cell": {"a": 17.832, "b": 4.351, "c": 10.921, "beta": 104.17}, "sites": [["Sr", "2a", 0, 0, 0], ["Sr", "4i", 0.1545, 0, 0.7039], ["Mg", "2d", 0, 0.5, 0.5], ["Mg", "4i", 0.0432, 0, 0.3417], ["Mg", "4i", 0.2143, 0, 0.3933], ["Mg", "4i", 0.323, 0, 0.027], ["Mg", "4i", 0.3759, 0, 0.7879], ["Si", "4i", 0.1969, 0, 0.1359], ["Si", "4i", 0.3571, 0, 0.5346], ["Si", "4i", 0.4675, 0, 0.2117]], "relaxed_in": "r²SCAN", "starting_structure": "a calculated one from the Alexandria database"}, "values": {"conductivity_W_per_m_K": 1.2, "conductivity_by_axis_W_per_m_K": {"a": 1.2, "b": 1.4, "c": 1.1}, "principal_conductivities_W_per_m_K": [1.1, 1.3, 1.4], "isotopically_pure_conductivity_W_per_m_K": 1.2, "conductivity_in_100_nm_grains_W_per_m_K": 1.1, "conductivity_by_axis_within_one_100_nm_grain_W_per_m_K": {"a": 1.1, "b": 1.2, "c": 0.96}, "frequency_below_which_heat_is_carried_in_100_nm_grains_cm-1": {"50%": 53, "90%": 170}, "percent_of_heat_by_the_lowest_three_branches_in_100_nm_grains": 70, "lattice_thermal_diffusivity_mm2_per_s": 0.69, "isochoric_heat_capacity_MJ_per_m3_K": 1.78, "heat_carriers": {"median_free_path_nm": 16, "median_speed_km_per_s": 3.3, "median_lifetime_ps": 4.4, "percent_of_heat_capacity_that_carries_half_the_heat": 0.4}, "frequency_below_which_heat_is_carried_cm-1": {"50%": 50, "90%": 159}, "percent_of_heat_by_frequency_cm-1": {"0 to 40": 37, "40 to 60": 29, "60 to 80": 13, "80 to 100": 3, "100 to 120": 1, "120 to 140": 3, "140 to 160": 4, "160 to 180": 3, "180 to 200": 2, "over 200": 4}, "percent_of_heat_by_branch": {"1": 24, "2": 26, "3": 26, "4": 2, "5": 2, "6": 1, "7 to 54": 19}, "modes_that_carry_the_most_heat": [{"branch": 3, "at": "q = (0, 1/13, 0)", "equivalent_wavevectors": 2, "frequency_cm-1": 35, "speed_km_per_s": 5.7, "lifetime_ps": 14, "percent_of_heat": 4.5}, {"branch": 3, "at": "q = (0, 0, 1/5)", "equivalent_wavevectors": 2, "frequency_cm-1": 36, "speed_km_per_s": 5.4, "lifetime_ps": 10, "percent_of_heat": 3.2}, {"branch": 3, "at": "q = (1/3, 1/13, 0)", "equivalent_wavevectors": 4, "frequency_cm-1": 50, "speed_km_per_s": 5.3, "lifetime_ps": 5.8, "percent_of_heat": 2.9}, {"branch": 3, "at": "q = (1/3, 0, 0)", "equivalent_wavevectors": 2, "frequency_cm-1": 40, "speed_km_per_s": 5.9, "lifetime_ps": 7.7, "percent_of_heat": 2.9}, {"branch": 3, "at": "q = (0, 1/13, 1/5)", "equivalent_wavevectors": 4, "frequency_cm-1": 52, "speed_km_per_s": 5.5, "lifetime_ps": 5.4, "percent_of_heat": 2.9}, {"branch": 1, "at": "q = (1/3, 1/13, 0)", "equivalent_wavevectors": 4, "frequency_cm-1": 33, "speed_km_per_s": 3.7, "lifetime_ps": 9.8, "percent_of_heat": 2.4}, {"branch": 3, "at": "q = (1/3, 0, −1/5)", "equivalent_wavevectors": 2, "frequency_cm-1": 45, "speed_km_per_s": 5.2, "lifetime_ps": 8.1, "percent_of_heat": 2.3}, {"branch": 1, "at": "q = (0, 0, 1/5)", "equivalent_wavevectors": 2, "frequency_cm-1": 23, "speed_km_per_s": 3.5, "lifetime_ps": 17, "percent_of_heat": 2.3}], "heat_capacity_weighted_anharmonic_linewidth_percent_of_frequency": 4.8, "cubic_forces_at_classical_thermal_displacements_percent_of_harmonic": 29, "four_phonon_percent_of_heat_carrying_phonons_scattering": 9, "tunnelling_percent_of_conductivity": 27}, "ground_state": {"method": "r²SCAN", "program": "dft", "energy_above_hull_meV_per_atom": 52, "magnetic_order": "none"}, "notes_on_the_results": {"notes": ["The direction of the lowest principal value lies 20° from the normal to a and b.", "The conductivity would be 9% higher without four-phonon scattering, and unchanged in the relaxation-time approximation.", "Our own correction for the longest sound waves, which phono3py's mesh samples poorly, gives 13% of the conductivity.", "The grains' walls are taken to scatter every phonon. The conductivity in grains includes 0.33 W/(m K) of tunnelling, which was calculated again with the walls' scattering added to the modes' widths. The values by axis within one grain include tunnelling.", "Tunnelling isn't calculated again for the mean values without four-phonon scattering and with one isotope of each element, but is held at 0.33 W/(m K).", "By the fitted force constants, the lowest optical mode at Γ is 78 cm⁻¹, moving the atoms mostly along a, with 81% of its kinetic energy on Sr (64% on Sr1 and 17% on Sr2) and 12% on Mg; and the lowest mode of the waves that double the cell, at q = (0, 0, 1/2), is 50 cm⁻¹, moving the atoms mostly along a, with 49% of its kinetic energy on Sr (49% on Sr2), 33% on Mg (12% on Mg2 and 11% on Mg3) and 18% on Si (12% on Si2). A mode can be low because its atoms are heavy, so these shares needn't show which atom is held most loosely.", "At 600 K its phonons are strongly damped. Heat then also shifts their frequencies, which is left out, and can change the value by a third or more.", "A separate calculation of its harmonic spectrum, by frozen waves, found no imaginary mode at its own wavevectors."]}, "run_times": {"this_property": ["Drawing of randomly displaced supercells: 2 s on 4 vCPUs (AMD EPYC).", "r²SCAN single point, 82 runs: from 14 s (54 atoms, 18 k-points) to 2.0 min (90 atoms, 18 k-points) on 16 vCPUs, summing to 87 min.", "phono3py and FourPhonon, phonon Boltzmann transport with three-phonon scattering and randomly sampled four-phonon processes, after a fit of force constants to given forces (18 atoms, 390 three-phonon q-points): 5.3 min on 16 vCPUs (AMD EPYC).", "Together these used 24 vCPU-hours."]}}